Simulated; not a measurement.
{"material": "amorphous Si₉Se₉₁", "family": "selector and phase-change alloys", "design": {"base": "Se", "second": "Si", "second_percent": 9, "third": null, "third_percent": 0, "fourth": null, "fourth_percent": 0}, "nominal_atomic_percent": {"Se": 91.0, "Si": 9.0}, "method": "A learned potential (a NEP) cooled 6 melts of about 100 atoms (starting temperature 1200 K) at 0.7 K/ps, under 0.3 GPa, and another, PET-MAD, annealed them. r²SCAN+rVV10 then relaxed each glass's atoms and volume at 0 K. The melts were cooled under a load, which was chosen to bring six trial glasses near their measured densities. So fast a quench leaves more disorder than a real glass has, and the composition may really crystallise or unmix. VASP then calculated the cells in r²SCAN+rVV10 at one k-point, without spin. A cell counts as relaxed if no force is over 0.15 eV/Å. A learned potential proposes how the ions follow a strain or a field, and directions in which it slides are pinned. That can leave one cell's modulus a fifth too high. The moduli are Voigt's averages, an upper bound. Neighbours are counted within 0.4 Å of the sum of their covalent radii but not across four-membered rings, and their means are over the atoms. The mean bond length averages each kind of bond's median. The formation energy is from the elements' crystals and molecules, whose runs had their own cutoff and k-meshes, with no correction. The electrons' responses are plain r²SCAN's. The spectrum is of independent electrons on a finer mesh, with the empty bands raised by HSE06's shift. Tauc's line is fitted where α is 100,000 to 400,000 per cm. The index is at 1550 nm, from that spectrum alone. The index leaves out the defects' absorption, below the Tauc gap or under 0.25 eV in r²SCAN. A nearly gapless cell's index can be a fifth from the others'.", "check_against_measurements": {"summary": "Against measurements on chalcogenide films and glasses, this method's mean error, and its root-mean-square error in a change, were: density 3% low and 4% (32 cases, and 1 with no value); Young's modulus 14% low and 20% (32 cases); index 7% high and 11% (18 cases); dielectric constant κ 4% high and 24% (8 cases, and 2 with no value); Tauc gap 22% low and 29% (27 cases). Over amorphous materials of all sorts, they were 1% high and 2% for 50 bond lengths, and 1% high and 13% for 53 coordination numbers. Between like materials the Tauc gap did no better than predicting no change. There were too few cases to judge dielectric constant κ. No formation energy or thermal conductivity was compared.", "properties": {"density": {"bar": "met", "least_change_taken_as_resolved": "10%"}, "Young's modulus": {"bar": "missed, with an error in a change of 20%, against a bar of 13% and 44% for predicting no change", "least_change_taken_as_resolved": "22%"}, "refractive index": {"bar": "missed, with an error in a change of 11%, against a bar of 3.5% and 22% for predicting no change", "least_change_taken_as_resolved": "13%"}, "mean bond length": {"bar": "missed, with an error in a change of 2.7% among films, against a bar of 2% and 22% for predicting no change", "least_change_taken_as_resolved": "4%"}, "mean coordination number": {"bar": "missed, with an error in a change of 13% (15% among films), against a bar of 10% and 69% for predicting no change", "least_change_taken_as_resolved": "17%"}}, "failed": {"Tauc gap, between like materials": "an error in a change of 29%, against a bar of 9% and 24% for predicting no change"}}, "remarks": ["Tauc's line is fitted to the cells' mean r²SCAN spectrum of independent electrons, raised by that much, where α is 100,000 to 400,000 cm⁻¹."], "density_g_per_cm3": {"mean": 4.001, "standard_error": 0.035, "cells": 6}, "youngs_modulus_gpa": {"mean": 12.152, "standard_error": 0.807, "cells": 6}, "refractive_index": {"mean": 2.553, "standard_error": 0.032, "cells": 4}, "static_dielectric_constant": {"mean": 8.138, "standard_error": 0.696, "cells": 2}, "tauc_gap_ev": {"mean": 1.424, "standard_error": 0.071, "cells": 4}, "mean_coordination": {"mean": 2.173, "standard_error": 0.004, "cells": 6}, "mean_bond_length_angstrom": {"mean": 2.339, "standard_error": 0.001, "cells": 6}, "formation_energy_ev_per_atom": {"mean": -0.037, "standard_error": 0.002, "cells": 6}, "reuss_lower_bound_on_youngs_modulus_gpa": 9.337, "neighbours": {"Se": {"Se": {"number": 1.597, "median_distance_angstrom": 2.363}, "Si": {"number": 0.396, "median_distance_angstrom": 2.29}}, "Si": {"Se": {"number": 4.0, "median_distance_angstrom": 2.29}}}, "spectrum": {"note": "Near and below the gap it includes the defect states that so fast a quench leaves.", "photon_energy_ev": [0.4, 0.9, 1.4, 1.9, 2.4, 2.9, 3.4, 3.9, 4.4], "epsilon_2": [0.0, 1.174, 0.233, 0.751, 3.47, 5.285, 6.368, 6.765, 6.648]}, "notes_on_the_results": {"remarks": ["Cell 3 gave no response to a field. The electrons didn't reach self-consistency.", "Cell 4 gave no response to a field. Its gap in r²SCAN is under 0.25 eV, which is too narrow for a finite field.", "HSE06's highest filled and lowest empty levels at Γ, which may be a defect's, lie 1.92, 1.59, 1.74, 0.17 eV apart in the cells. It puts the six levels on each side of the gap 0.60 eV further apart, on average, than r²SCAN does.", "The cells' own indices are 2.500, 2.644, 2.538, 2.529, and those cells' mean density is 4.032 g/cm³."]}, "run_times": ["melt and quench on a learned NEP in LAMMPS, and an anneal on PET-MAD-S 1.6, 6 runs (100 atoms): 1,095 to 1,357 s each on 4 vCPUs (AMD EPYC).", "r²SCAN+rVV10 relaxation in VASP, 6 runs (100 atoms): 757 to 3,310 s each on 16 vCPUs (AMD EPYC).", "r²SCAN response to a field in VASP, 2 runs (100 atoms): 1,314 to 2,876 s each on 16 vCPUs (AMD EPYC, Intel Xeon).", "r²SCAN+rVV10 force constants in VASP, 2 runs (100 atoms): 434 to 540 s each on 16 vCPUs (AMD EPYC).", "r²SCAN+rVV10 elastic constants in VASP, 6 runs (100 atoms): 632 to 1,214 s each on 16 vCPUs (AMD EPYC, Intel Xeon).", "HSE06 levels in VASP, 4 runs (100 atoms): 175 to 307 s each on 16 vCPUs (AMD EPYC, Intel Xeon).", "r²SCAN optical spectrum in VASP, 4 runs (100 atoms): 441 to 855 s each on 16 vCPUs (AMD EPYC).", "r²SCAN response to a field in VASP, with no result, 2 runs: 69 to 8,486 s each on 16 vCPUs (AMD EPYC)."]}